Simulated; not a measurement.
{"formula": "TlAlOS", "space_group": "Pca2_1", "property": "band gap", "method": {"name": "HSE06, without phonons or spin–orbit coupling, but for the values that name the coupling", "program": "dft", "known_error": "In our tests on 56 compounds of Tl, Pb or Bi, HSE06 without spin–orbit coupling missed the measured gap by 0.5 eV on average, and was usually too wide."}, "notes": ["HSE06's band edges were sought on its k-mesh, at points where the ground state's bands lie at or near their edges, and where its own levels pointed to a narrower gap. So a place that symmetry doesn't fix is usually taken from those bands, and is only rough.", "The change that spin–orbit coupling makes to the gap is from HSE06 made self-consistent with it.", "In our tests on 16 gaps under 4 eV, HSE06 with the coupling was 0.2 eV narrower than measured on average, and it can be 1 eV narrower in an ionic crystal.", "Coordinates of k are in the reciprocal axes of the conventional cell."], "structure": {"cell": {"a": 5.515, "b": 11.347, "c": 5.084}, "sites": [["Tl", "4a", 0.0059, 0.1242, 0], ["Al", "4a", 0.0899, 0.4313, 0.4292], ["O", "4a", 0.1308, 0.4751, 0.09], ["S", "4a", 0.0008, 0.2479, 0.4949]], "relaxed_in": "r²SCAN+rVV10", "starting_structure": "a calculated one from the Open Quantum Materials Database"}, "values": {"band_gap_eV": 2.0, "gap_type": "indirect", "valence_top_at": "near k = (0, 0.44, 0.33)", "conduction_bottom_at": "near k = (0.25, 0.5, 0)", "least_direct_gap_eV": 2.12, "least_direct_gap_at": "near k = (0.27, 0.48, 0)", "band_gap_with_spin_orbit_eV": 1.82, "least_direct_gap_with_spin_orbit_eV": 1.94}, "ground_state": {"method": "r²SCAN+rVV10", "program": "dft", "energy_above_hull_meV_per_atom": 66, "band_gap_eV": 1.7, "band_gap_with_spin_orbit_eV": 1.51, "magnetic_order": "none"}, "notes_on_the_results": {"notes": ["The remaining notes are on the crystal's structure and ground state.", "The crystal's relaxation began in space group P2_1 with 16 atoms in the primitive cell, and ended within 0.03 Å of the higher symmetry of space group Pca2_1."]}, "run_times": {"this_property": ["HSE06 single point with band energies, 2 runs (16 atoms): 21 s (12 k-points, bands at 5 k-points) and 75 s (32 k-points, bands at 9 k-points) on 16 vCPUs (Intel Xeon).", "HSE06+SOC single point with band energies (16 atoms, 12 k-points, bands at 5 k-points): 3.4 min on 16 vCPUs (Intel Xeon).", "Together these used 80 vCPU-minutes."]}}